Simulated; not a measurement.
{"formula": "CaAl2O4", "space_group": "P6_3", "property": "refractive index and optical absorption", "method": {"name": "r²SCAN by independent particles, moved to HSE06's gap, without excitons, local fields, phonons or spin–orbit coupling", "program": "dft", "known_error": "In our tests on 54 crystals with direct gaps over 1.2 eV, it missed the refractive index measured below the gap by 3% on average, while Abbe numbers were about a quarter too high, and absorption near the edge was often only half the measured."}, "notes": ["The remaining notes are on the crystal's structure and ground state.", "A real form can lie above another if it is made at high pressure or temperature. DFT can also misrank two forms, as r²SCAN puts rutile above anatase, and hcp Co above bcc.", "The gap in r²SCAN is typically 20 to 30% too narrow, by our tests."], "caution": "The crystal's structure or ground state is in some doubt; see the notes after the results.", "values": {"refractive_index_at_long_wavelengths": 1.63, "electronic_permittivity": 2.67, "refractive_index_at_589_nm": 1.65, "refractive_index_at_589_nm_by_polarisation": {"across c": 1.65, "along c": 1.64}, "birefringence_at_long_wavelengths": 0.01, "birefringence_at_589_nm": 0.01, "abbe_number": 60, "onset_of_direct_absorption_at_1_per_μm_eV": 6.56, "onset_above_band_gap_eV": 0.56, "onset_of_direct_absorption_at_10_per_μm_eV": 7.23, "direct_absorption_at_589_nm_per_μm": 0, "efficiency_of_an_ideal_solar_cell_0.5_μm_thick_by_direct_absorption_percent": 0.0}, "measured": ["Measured on CaAl2O4 (P21/c): refractive index 1.643 (at 589 nm).", "Measured on CaAl2O4 (P21/c): refractive index 1.643 (at 589 nm, single value).", "Measured on CaAl2O4 (P21/c): size of the birefringence 0.02 (single crystal, at 589 nm)."], "structure": {"cell": {"a": 8.743, "c": 8.096}, "sites": [["Ca", "2a", 0, 0, 0], ["Ca", "2b", "1/3", "2/3", 0.0032], ["Ca", "2b", "1/3", "2/3", 0.5707], ["Al", "6c", 0.0207, 0.3393, 0.7051], ["Al", "6c", 0.0278, 0.3419, 0.3118], ["O", "6c", 0.0985, 0.5531, 0.7871], ["O", "6c", 0.111, 0.2244, 0.8034], ["O", "6c", 0.1214, 0.3836, 0.5093], ["O", "6c", 0.2081, 0.7908, 0.177]], "relaxed_in": "r²SCAN", "starting_structure": "a calculated one from the Materials Project"}, "ground_state": {"method": "r²SCAN", "program": "dft", "energy_above_hull_meV_per_atom": 20, "magnetic_order": "none"}, "notes_on_the_results": {"notes": ["Every transition is moved up by 1.02 eV, which makes the least direct gap 5.99 eV, as in HSE06. That is also its band gap.", "The transition across r²SCAN's least direct gap, at Γ, is forbidden or nearly so: its Kane energy 2|p|²/m is under 0.01 eV. The first transition at that point whose mean Kane energy is 1 eV or more lies 0.56 eV higher.", "Direct absorption that is under 1 per μm, but can still matter in a thick piece, begins at the least direct gap of 5.99 eV.", "Some polarisation reaches 1 per μm at 6.49 eV, and at 6.57 eV all of them do, a spread of 0.08 eV. By axis, it is first reached at 6.49 eV across c and 6.57 eV along c.", "Up to 13 eV, the mean ε₂, smoothed, has peaks of 3.0 at 10.0 eV and 3.0 at 11.9 eV.", "The onsets share the error of HSE06's gap. In our tests on crystals other than halides to which it gave 4 to 6 eV, HSE06 missed 14 measured band gaps by 0.4 eV on average, nearly always too narrow, and 28 edges of absorption by as much, either way.", "The remaining notes are on the crystal's structure and ground state.", "The crystal lies 20 meV per atom above another structure of this formula, one from the Materials Project in space group P2_1/m."]}, "run_times": {"this_property": ["HSE06 single point (42 atoms, 3×3×3 k-mesh): 1.8 min on 16 vCPUs (AMD EPYC).", "r²SCAN single point with independent-particle optics (42 atoms, 4×4×4 k-mesh, 148 empty bands): 5.4 min on 16 vCPUs (AMD EPYC).", "r²SCAN single point with independent-particle optics (42 atoms, 4×4×4 k-mesh, 1 k-point for the optics, 106 empty bands): 52 s on 4 vCPUs (Intel Xeon 6975P-C).", "Together these used 2.0 vCPU-hours."]}}